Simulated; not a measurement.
{"formula": "SrAg2MnBr8", "space_group": "P2/m", "property": "plasma frequency and Fermi velocity", "method": {"name": "r²SCAN+U+rVV10 (U = 1.7 eV on Mn)", "program": "The DFT code and BoltzTraP2 26.3.1", "known_error": "In our tests on 28 metals, its plasma frequencies missed the measured ones by 13% in the median and were mostly too high, most of all in the magnets Fe and FeSn, at 1.7 and 2.6 times the measured."}, "notes": ["BoltzTraP2 interpolated the bands from 506 irreducible k-points. The sums over the Fermi surface are at 300 K, without spin–orbit coupling. The plasma frequency is Drude's, unscreened. All electrons are taken to have one mean free path λ, which isn't calculated. Correlations that make electrons heavier are left out.", "These figures depend on the U, and this method can leave a real Mott insulator metallic.", "These are the figures of the magnetic order that is given, and can change much with that order.", "The remaining notes are on the crystal's structure and ground state.", "r²SCAN+U+rVV10 can choose the wrong magnetic order, or give one to a crystal that really has none."], "caution": "The crystal's structure or ground state is in some doubt; see the notes after the results.", "structure": {"cell": {"a": 6.742, "b": 8.089, "c": 7.028, "beta": 115.42}, "sites": [["Ag", "2i", 0, 0.254, 0], ["Sr", "1c", 0, 0, 0.5], ["Mn", "1f", 0, 0.5, 0.5], ["Br", "2m", 0.2551, 0, 0.2263], ["Br", "2n", 0.2343, 0.5, 0.2563], ["Br", "4o", 0.2666, 0.2838, 0.7473]], "relaxed_in": "r²SCAN+U+rVV10 (U = 1.7 eV on Mn)", "starting_structure": "a calculated one from the Alexandria database"}, "values": {"plasma_frequency_eV": 1.27, "rms_fermi_velocity_1e5_m_per_s": 2.11, "resistivity_times_mean_free_path_1e-16_ohm_m2": 69.3, "lowest_plasma_frequency_eV": 0.54, "highest_plasma_frequency_eV": 1.96, "resistivity_times_mean_free_path_along_best_axis_1e-16_ohm_m2": 31.4, "resistivity_times_mean_free_path_along_worst_axis_1e-16_ohm_m2": 254, "spin_polarisation_of_current_percent": 99}, "ground_state": {"method": "r²SCAN+U+rVV10", "program": "dft", "energy_above_hull_meV_per_atom": 62, "magnetic_order": "ferromagnetic"}, "notes_on_the_results": {"notes": ["The plasma frequency is 1.96 eV along [101], 0.83 along b and 0.54 at 2° from [10−1], with a root mean square of 1.27.", "The resistivity times λ is 31.4 × 10⁻¹⁶ Ω m² along [101], 132 along b and 254 at 2° from [10−1], with a harmonic mean of 69.3.", "The mean plasma frequency is 1.26 eV for the majority spin and 0.07 eV for the minority spin, which add in squares. In these sums the two spins have 0.39 and 0.01 states per eV and atom, with root-mean-square velocities of 2.12 and 1.00 × 10⁵ m/s. With one relaxation time, the current's spin polarisation is 99%, in favour of the majority spin.", "The remaining notes are on the crystal's structure and ground state.", "The crystal comes out as a metal with its U, which suits insulators: a U favours moments, and an order of charges or orbitals that would open a gap can be missed."]}, "run_times": {"this_property": ["r²SCAN+U+rVV10 single point with band energies, 5 runs (12 atoms, 288 k-points, spin-polarised): from 42 s (bands at 320 k-points) to 2.1 min (bands at 506 k-points) on 16 vCPUs, summing to 6.2 min.", "BoltzTraP2, band interpolation and Boltzmann transport, 3 runs (12 atoms, 9 bands): from 2 s (78 irreducible k-points) to 5 s (506 irreducible k-points) on 4 vCPUs (AMD EPYC), summing to 9 s.", "Together these used 99 vCPU-minutes."]}}